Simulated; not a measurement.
{"film": "amorphous Ga–Zn oxide (Ga:Zn = 5:1)", "defect": "an oxygen vacancy", "method": "Plane-wave PAW DFT in VASP 6.6.1, with the potentials In_d, Ga_d_GW, Zn, O and H, at 450 eV, in a periodic amorphous cell of about 72 metal atoms, made self-consistent at the one k-point (¼, ¼, ¼). Each run begins with a rough one in PBEsol, which in a charged cell gives a BRMIX warning, as it starts from neutral atoms. Every run is a single point at a structure that r²SCAN relaxed in our DFT code, in a cell that a learned potential had quenched. A defect's structure is a minimum from a search about one site. It needn't be the lowest there, nor its charge the stable one. The cell has one defect for about 100 O, and a uniform background cancels any charge. Its O are matched to the perfect film's by the least movement, which also names any vacant site, and a distance from the defect is from the nearest of that site and its H. r²SCAN and LAK are meta-GGAs, and HSE06 is a screened hybrid. A hyperfine coupling, as ESR or ENDOR sees it, is between the cell's one unpaired electron and a nucleus, with the atoms at rest, scalar relativity and no spin–orbit coupling. It has an isotropic (Fermi contact) part and a dipolar one, and its principal values include both. The core's polarisation is included for O, and left out for the metals. The nuclear g-factors are 5.586 for ¹H, −0.758 for ¹⁷O, 1.231 for ¹¹⁵In, 1.344 for ⁶⁹Ga and 0.350 for ⁶⁷Zn, from PySCF's table. An atom's spin is that within its own sphere, so the atoms' spins add up to less than one, and H's small sphere holds only about 37% of a neutral H atom's. The spread is the share of the atoms over which the spin lies, by the participation ratio of their spins' sizes. The pattern's standard deviation is that in field of all the ESR lines together, resolved splittings included, from the couplings of all the cell's In, Ga and H, taken as those isotopes, over all directions, at a g of 2 and in a much greater field. It isn't one line's width, and where one nucleus gives most of it, ESR may see separate lines. In, Ga and Zn count as bonded to O within 2.65, 2.35 and 2.5 Å, and to H within 2.45, 2.2 and 2.25, and H to O within 1.3. Sites with no such form, which can be most of them, give no value. Two sites that lead to one form count once, and a quantity is over those that have it in all its methods.", "film's_making": "The film is modelled by 8 cubic, periodic and stoichiometric cells of 174 atoms, with no surface and no hydrogen of their own. A learned potential cooled each from a melt, at 10 K/ps from 1,900 to 700 K, at no pressure. r²SCAN relaxed the cells to zero pressure, though a cube keeps a shear stress of about 1 GPa, and aged them: it put a vacancy (neutral, and +2) or a proton at each O, or a hydride beside each metal atom, relaxed, undid that and relaxed again, and kept any form that was over 0.04 eV lower with no O–O or metal–metal bond. A wider search can still find lower ones. A sputtered or ALD film isn't made so, and its structure may differ.", "known_errors": "Such a form is almost never the stable one, and many sites have none. Of about 2,100, 99% lay over the mean of the two neighbouring charges in HSE06, and a neutral H atom by 1.7 to 3.2 eV. In eight small radicals in r²SCAN, each element's largest principal values were on average within 3% of those of PySCF with all electrons. In another, whose spin lies in a p orbital of O, r²SCAN's isotropic part there was 50% too large, and HSE06's 4%. At a Zn with spin in its d shell, the core's term that is left out can exceed the isotropic coupling. In six defects' cells in r²SCAN, four k-points moved the largest isotropic coupling by at most 3%, though in three the gap closed, so a larger cell, which wasn't tried, might not hold the electron so. LAK's and HSE06's values are at r²SCAN's structure, and would differ at their own. No second code has repeated a film.", "lab_check": "Against the largest principal values at ten nuclei, of interstitial Zn in ZnSe, H in CaF₂, muonium in MgO and the radicals ZnH, GaO and InO, HSE06's median miss was 5%, with eight within 30%, which passes our bars of 15% and three quarters. r²SCAN's was 5%, and LAK's 6%. But the only Ga and In among them, in GaO and InO, were 46 and 68% too small in HSE06, 30 and 44% in r²SCAN, and 10 and 12% in LAK. We found no measured coupling of a vacancy, or in a film.", "summary_of": "Hyperfine couplings", "density_g/cm³": 5.2, "cells": 8, "the standard deviation of the whole ESR pattern at charge +1, in mT": {"values": 32, "how_many_of_those_are_of_a_form_that": {"is shallow in r²SCAN, and may ionise in a larger cell": 3, "relaxes to another structure in HSE06": 1}, "mean": {"r²SCAN": 96.4, "LAK": 99.1, "HSE06": 98.8}, "standard_deviation": {"r²SCAN": 35.4, "LAK": 38.0, "HSE06": 36.8}, "least": {"r²SCAN": 41.3, "LAK": 40.5, "HSE06": 41.7}, "most": {"r²SCAN": 170.4, "LAK": 176.5, "HSE06": 176.2}}, "⁶⁹Ga's isotropic coupling at the metal with the most spin at charge +1, in MHz": {"values": 32, "how_many_of_those_are_of_a_form_that": {"is shallow in r²SCAN, and may ionise in a larger cell": 3, "relaxes to another structure in HSE06": 1}, "mean": {"r²SCAN": 2329, "LAK": 2402, "HSE06": 2392}, "standard_deviation": {"r²SCAN": 976, "LAK": 1036, "HSE06": 1008}, "least": {"r²SCAN": 672, "LAK": 661, "HSE06": 684}, "most": {"r²SCAN": 4263, "LAK": 4417, "HSE06": 4409}, "mean_by_the_atom's_neighbours,_or_for_a_hydroxyl's_H_by_its_O's": {"3 O (25 values)": {"r²SCAN": 2439, "LAK": 2514, "HSE06": 2496}, "4 O (7 values)": {"r²SCAN": 1937, "LAK": 2002, "HSE06": 2023}}}}